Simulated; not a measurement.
{"step": "CH3CHCH2* → CH3CCH2* + H*", "face": "β-Mo₂N(001)", "about": "Part of a network of reactions for the thermal atomic layer deposition of Mo2N on itself. The slab was cut from the crystal at rev-vdW-DF2's lattice (a = 4.244, c = 7.987 Å), and is 10.3 Å thick, with its lowest 67% of atoms held and Mo and N outermost. In rev-vdW-DF2 it had the lowest surface energy of 12 endings with the film's own formula, of 8 low-index faces that aren't polar, each in its smallest cell. In rev-vdW-DF2's tests of this slab with Cl, CO and an adatom, a finer k-mesh than the energies' moved an energy of adsorption by up to 0.03 eV (1.3%), a wider cell (where the site was the same) by 0.01 eV (0.4%), and more held layers by 0.01 eV (0.6%), where the percentages are of those energies' mean size. In rev-vdW-DF2 3.5% of the bulk crystal's phonon modes are imaginary, down to 125i cm⁻¹, so it may distort, though this slab didn't. By that functional's static energies this ending would take up more N wherever the film is stable, so a lone fragment here binds to a face that would probably be partly covered. Vibrations are taken on a rigid slab, so by the reduced mass the stretch of a bond to one of its N, other than H's, can be a quarter or more too low. The film is taken to be this form of the crystal, though it may grow in another, or be amorphous.", "method": "Plane-wave PAW DFT in our DFT code. rev-vdW-DF2 made the structures and vibrations, from starts that learned potentials proposed, and r²SCAN+rVV10, optB88-vdW and RPBE are single points on those structures. optB88-vdW is close kin to rev-vdW-DF2, so their agreement shows little, and RPBE has no dispersion, so it binds large fragments too weakly. A star marks what is adsorbed. Each fragment is alone in its cell on a clean face, where a film that grows is crowded and rough. Energies are electronic, with no zero-point energy unless they say so. The slab is Mo72N36, with its lowest 72 atoms held, in a cell of 1.08 nm² by 27.5 Å, with a dipole correction. Its k-mesh is 2×2 shifted for structures and 3×3 shifted for energies, which are extrapolated from a Gaussian smearing of 0.2 eV. Each energy had a search for lower electronic states. rev-vdW-DF2's also tested for a magnet, and the other methods have spin only where it found one. Wavenumbers are with the slab held still, so by the reduced mass the stretch of a bond to one of its atoms is too low, by up to about half where that atom is much the lighter. Reactants and products are each at their lowest found, and apart, from runs that aren't among those timed here. Free molecules and solids were relaxed in rev-vdW-DF2 too, in cells and meshes of their own, and each method has one cutoff for them and the slab. Atoms count as bonded within 1.22 times the sum of their covalent radii plus 0.1 Å, and hollows of different stacking aren't told apart.", "search": "The learned potential PET-MAD began 18 scans and 40 guesses with the bonds half made, and refined the lowest, which it also tried at 24 other places. Another learned potential climbed from 32 copies of the lowest tops. DFT tried 3 of the lowest paths, and a lower one may exist. Moves between sites and conformers are taken to be faster than the step. One calculator jumped between all these structures, which is the likely cause of any warning on its trajectory's energy.", "known_errors": ["Against 15 barriers of small molecules on Ru, Rh, Ir and NiAl, derived from measurements (three are those of functionals that match molecular beams, one of them RPBE), the mean absolute error was 0.41 eV (46% of the mean size) in rev-vdW-DF2, 0.50 (55%) in r²SCAN+rVV10, 0.35 (39%) in optB88-vdW and 0.16 (18%) in RPBE. On average rev-vdW-DF2 put the 7 from the gas 0.56 eV (77%) too low, the 5 splittings on the surface 0.29 eV (31%) too low and the 3 recombinations 0.28 eV (22%) too high. In rev-vdW-DF2, 29 differences between them of over 0.2 eV (0.87 on average) were 58% off, and 86% had the right sign. So rev-vdW-DF2 missed our pass mark (0.2 eV and 25%, with differences under 50% off and 85% right in sign). RPBE met it. Trends between faces are barely tested. No measured case had a halogen, a precursor or a large ligand, or was on Mo or a silicide.", "A random 162 steps were searched again on PET-MAD alone, about three times as hard and from another seed. In rev-vdW-DF2 its top was over 0.1 eV lower (about 14% of a typical barrier) in 24, and that much higher in 11. Only 10 of the lower ones were converged saddles that lead to the products, and those were at most 0.5 eV lower.", "As a test of the program alone, VASP made r²SCAN+rVV10 single points on the same structures for 1099 steps of smaller fragments without spin. Its barriers differed from our DFT code's by a mean 0.004 eV (0.6% of their mean size), and by at most 0.03."], "outcome": "The top is a saddle that was converged on DFT's forces, with a negative curvature along its mode. DFT relaxations from its two sides gave the structures before and after it. Those could stop at 0.05 eV/Å, so either may be a shelf and no true minimum.", "top_above_the_reactants_eV": {"rev-vdW-DF2": 0.45, "r²SCAN+rVV10": 0.48, "optB88-vdW": 0.47, "RPBE": 0.5, "range": "0.05 eV, 11% of their mean size (0.03 eV without RPBE)"}, "top_above_the_free_molecule_eV": {"rev-vdW-DF2": -1.07, "r²SCAN+rVV10": -1.24, "optB88-vdW": -0.93, "RPBE": 0.31, "range": "1.55 eV, 175% of their mean size (0.31 eV without RPBE)", "signs": "differ, but only by RPBE's"}, "reaction_energy_eV": {"rev-vdW-DF2": -0.13, "r²SCAN+rVV10": -0.07, "optB88-vdW": -0.07, "RPBE": -0.05, "range": "0.08 eV, of values near zero (0.06 eV without RPBE)", "signs": "agree"}, "rates": {"about": "By transition-state theory, at kT/h over the highest in free energy of the top and the two sides, with no tunnelling, diffusion or count of equivalent paths. Where two fragments meet, a constant is per site, and is to be multiplied by both coverages. The adsorbate's atoms vibrate harmonically on a rigid slab, with imaginary modes and those under 50 cm⁻¹ raised to that, which understates the entropy of what is loosely bound.", "°C": [200, 300, 400], "forward": {"rev-vdW-DF2_zero_point_change_to_the_top_eV": -0.12, "rev-vdW-DF2_prefactor_over_the_top_at_300_°C_per_s": "6.5e+12", "log10_rate_constant_per_s": {"rev-vdW-DF2": [9.3, 9.9, 10.4], "r²SCAN+rVV10": [8.9, 9.7, 10.2], "optB88-vdW": [9.0, 9.7, 10.3], "RPBE": [8.7, 9.5, 10.0], "range": [0.6, 0.4, 0.4], "range_without_RPBE": [0.4, 0.2, 0.2]}}, "backward": {"rev-vdW-DF2_zero_point_change_to_the_top_eV": 0.05, "rev-vdW-DF2_prefactor_over_the_top_at_300_°C_per_s": "6.8e+12", "log10_rate_constant_per_s": {"rev-vdW-DF2": [6.2, 7.3, 8.2], "r²SCAN+rVV10": [6.4, 7.6, 8.3], "optB88-vdW": [6.6, 7.7, 8.4], "RPBE": [6.5, 7.6, 8.4], "range": [0.4, 0.4, 0.2], "range_without_RPBE": [0.4, 0.4, 0.2]}}, "from_the_gas": {"about": "Of an ideal gas that is trapped at every collision, and then either leaves or takes this step, on 15 sites a nm².", "collisions_per_site_and_s_at_10_Pa": [12000.0, 11000.0, 10000.0], "log10_chance_per_collision": {"rev-vdW-DF2": [0.0, 0.0, 0.0], "r²SCAN+rVV10": [0.0, 0.0, 0.0], "optB88-vdW": [0.0, 0.0, 0.0], "RPBE": [-7.2, -6.9, -6.6], "range": [7.2, 6.9, 6.6], "range_without_RPBE": [0.0, 0.0, 0.0]}}}, "in_rev-vdW-DF2": {"apart": {"CH3CHCH2*": "C to 2 Mo (×2); H to 1 Mo (×3); C to 1 Mo", "CH3CCH2*": "C to 2 Mo (×2); H to 1 Mo (×2); C to 1 Mo", "H*": "H to 4 Mo"}, "along_the_path": {"before": {"eV_against_the_top_on_the_structures_mesh": -0.37, "parting_C4–H5_Å": 1.16, "bonded": "C to 2 Mo (×2); H to 1 Mo (×3); C to 1 Mo"}, "top": {"eV_against_the_top_on_the_structures_mesh": 0.0, "parting_C4–H5_Å": 1.65, "bonded": "C to 2 Mo (×2); H to 1 Mo (×3); C to 1 Mo"}, "after": {"eV_against_the_top_on_the_structures_mesh": -0.52, "parting_C4–H5_Å": 3.94, "bonded": "C to 2 Mo (×2); H to 1 Mo (×2); H to 2 Mo; C to 1 Mo"}}, "at_the_top": {"bonds_to_the_slab_Å": {"C1–Mo(s)": [2.29, 2.42], "H2–Mo(s)": [2.02], "C4–Mo(s)": [2.19, 2.28], "H5–Mo(s)": [1.79], "C6–Mo(s)": [2.47], "H7–Mo(s)": [1.98]}, "own_bonds_Å": {"C1–H2": 1.16, "C1–H3": 1.11, "C1–C4": 1.45, "C4–C6": 1.5, "C6–H7": 1.17, "C6–H8": 1.1, "C6–H9": 1.1}, "bader_charge_e": -0.9, "bader_charges_e": {"C1": -0.32, "H2": -0.05, "H3": 0.03, "C4": -0.33, "H5": -0.2, "C6": -0.06, "H7": -0.05, "H8": 0.05, "H9": 0.04}, "work_function_eV": {"clean": 4.15, "with_it": 3.77}, "d_band_centre_of_the_bonded_atoms_when_clean_eV": -0.3, "largest_move_of_a_slab_atom_Å": 0.16, "wavenumbers_cm-1": "780i 173 213 292 307 342 351 445 515 589 752 871 926 998 1025 1095 1175 1308 1385 1463 1549 1679 2206 2371 2897 2956 3024", "structure_Å": "C1 0.00 0.00 1.47; H2 1.06 0.43 1.62; H3 -0.52 0.44 2.34; C4 -0.07 -1.44 1.30; H5 1.33 -2.26 1.62; C6 -1.03 -2.20 2.17; H7 -1.94 -2.71 1.63; H8 -0.57 -3.07 2.66; H9 -1.53 -1.55 2.90; Mo(s) 1.43 0.71 -0.35; Mo(s) -1.39 0.66 -0.21; Mo(s) -1.51 -2.28 -0.25; Mo(s) 1.36 -2.23 -0.16"}}, "notes": ["No barrier was sought between the gas and its adsorbed state."], "run_times": ["a search for a fragment's poses with the learned potential PET-MAD (117 atoms): 771 s on 16 vCPUs (AMD EPYC).", "a search for a step's saddles with the learned potential PET-MAD (117 atoms): 878 s on 16 vCPUs (Intel Xeon).", "rev-vdW-DF2 search for a saddle and its ends in our DFT code, with the learned potential PET-MAD choosing the steps (117 atoms): 1,242 s on 16 vCPUs (AMD EPYC).", "rev-vdW-DF2 relaxation of a slab in our DFT code (108 atoms): 56 s on 16 vCPUs (AMD EPYC).", "rev-vdW-DF2 single point on a slab in our DFT code, with a search for lower electronic states, 3 runs (108 to 117 atoms): 31 to 1,487 s each on 16 vCPUs (AMD EPYC, Intel Xeon).", "r²SCAN+rVV10 single point on a slab in our DFT code, with a search for lower electronic states, 2 runs (108 to 117 atoms): 227 to 887 s each on 16 vCPUs (AMD EPYC, Intel Xeon).", "optB88-vdW single point on a slab in our DFT code, with a search for lower electronic states, 2 runs (108 to 117 atoms): 95 to 133 s each on 16 vCPUs (AMD EPYC, Intel Xeon).", "RPBE single point on a slab in our DFT code, with a search for lower electronic states, 2 runs (108 to 117 atoms): 62 to 122 s each on 16 vCPUs (AMD EPYC, Intel Xeon).", "searches for saddles and their ends with a learned potential, and not DFT (117 atoms): 22 s on one shared H100.", "rev-vdW-DF2 force constants of an adsorbate by finite differences in our DFT code, 2 runs (117 atoms): 786 to 1,044 s each on 16 vCPUs (AMD EPYC, Intel Xeon)."]}